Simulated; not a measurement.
{"subject": "Diffusion of one Ru adatom on monolayer MoS₂ under 1.5% of biaxial tension", "series": ["Adatoms on monolayer MoS₂ under 1.5% of biaxial tension, in which the adatom changes", "Ru adatoms on monolayer MoS₂, under strain, in which the biaxial strain changes"], "substrate": "The cell has Mo₁₆S₃₂ and one adatom, in 12.88 × 12.88 Å at 60°, and is 18.6 Å high. The sheet is free-standing, with no atom held, and its unstrained r²SCAN+rVV10 lattice constant is 3.172 Å. The clean slab was relaxed in each semilocal method, also from one random shake, which found nothing lower by over 0.02 eV.", "method": {"r²SCAN+rVV10": "Plane-wave PAW in the DFT code, with a cutoff of 450 eV (the middle of a smooth one), 2 × 2 k-points centred on Γ, Gaussian smearing of 0.01 eV extrapolated to zero, and a dipole correction. Spin is collinear, with a free moment. Each site and saddle is converged to 0.03 eV/Å on DFT's own forces, and each saddle's DFT curvature along its path is negative or nearly zero, unless a doubt says otherwise. Forces had an SCF tolerance of 1e-6 eV an atom, which is looser than the default. Each energy had the default, and the program's search for lower electronic states.", "rev-vdW-DF2": "Converged in the same way at its own lattice constant (-0.1%), with a cutoff of 420 eV. Its points began at r²SCAN+rVV10's, and it had no search of its own for other sites or paths.", "PBEsol": "Converged in the same way at its own lattice constant (-1.0%), with a cutoff of 420 eV. Its points began at r²SCAN+rVV10's, and it had no search of its own for other sites or paths.", "HSE06+D3(BJ)": "Single points on r²SCAN+rVV10's structures, at 420 eV, with the search for lower electronic states. D3 has its published weights, under which its coefficients can jump along a path, so the barriers are HSE06's without it. Only each route's highest saddle was repeated.", "search": "The learned potential PET-MAD-S v1.6.0, corrected to this case's 23 r²SCAN+rVV10 points, proposed the structures. From 6 unlike places it found 3 sites and traced 2 paths between sites. Exchange with the surface's atoms isn't covered. Every energy here is DFT's, but which sites a saddle joins, and the stability of each point in other directions, rest on that corrected potential.", "left_out": "The energies have no zero-point or thermal part, and no spin–orbit coupling. The cell is neutral, and the surface has no defects but those named."}, "known_errors": ["Against 87 measured barriers on flat faces, mostly of metals, r²SCAN+rVV10's median error is 26% (0.08 eV), more often too high than too low, which misses our mark of 20%. Between cases that share an adatom or a substrate and differ by over 0.1 eV, it has the right order in 169 of 186 pairs, with a mean error of 47% of the mean difference. The measurements have errors too, and those of different laboratories sometimes differ severalfold. Only 9 of them aren't on metals (Ge(001), Si(001), TiO2(110), graphene), and there the median error is 31% (0.09 eV), or 26% in PBEsol.", "Against 26 measured adsorption energies of metal atoms, nearly all on metals, r²SCAN+rVV10's median error is 26% (0.53 eV; always guessing the measured median gives 15%), and it binds too strongly in 21. That misses our mark of 10%.", "A harder search from other starts, begun on another potential, was made for 10 random cases of this sort. It changed 1 of 8 barriers by over 0.03 eV (+0.03 eV), and 1 more had a value in only one of the searches. Rearranged structures are only met by chance, and it met one over 0.1 eV below the usual search's lowest in none of those cases. In one its lowest site was 0.4 eV (15%) higher.", "In 5 random cases on sheets, a wider cell changed barriers by a mean of 0.01 eV (2% of their mean size) and at most 0.02 eV, and adsorption energies by a mean of 0.03 eV (1% of their mean size) and at most 0.08 eV. In 1 case the larger cell gave no barrier."], "meanings": "An adsorption energy is from the clean slab and the free atom, and is negative where the atom binds. A barrier for hopping is the highest saddle on the lowest route that was found from the adatom's lowest site to a copy of it, less that site's energy. A structure counts as rearranged, and not as a site, if an atom of the slab has left its place, or if the adatom lies over 2 Å below where it would touch the slab from above (by covalent radii).", "energies_eV": {"barrier for hopping, in the easiest direction": {"r²SCAN+rVV10": 0.83, "rev-vdW-DF2": 0.892, "PBEsol": 0.972, "HSE06": 0.81}, "adsorption energy": {"r²SCAN+rVV10": -2.928, "rev-vdW-DF2": -3.26, "PBEsol": -3.822, "HSE06+D3(BJ)": -2.779}}, "agreement_between_methods": ["The barrier for hopping spans 0.162 eV among these 4 methods, or 18% of their mean size.", "The adsorption energy spans 1.043 eV among these 4 methods, or 33% of their mean size.", "They agree on the sign of each energy that more than one of them gives."], "rates_per_second": {"about": "At 25, 100, 250 and 400 °C, for crossing one copy of that saddle from the site that its barrier counts from, by transition-state theory with no tunnelling or recrossing. Every method takes r²SCAN+rVV10's prefactors, which treat the adatom alone, on a held slab, as a quantum harmonic oscillator. The prefactors haven't been checked against measurements, and an error of 0.1 eV in a barrier changes a rate 49-fold at 25 °C and 5.6-fold at 400 °C.", "hopping, in the easiest direction": {"prefactor": "5.8e12, 5.7e12, 5.7e12, 5.7e12 (from vibrations of 4.8, 4.9 and 5.6 THz at the site, and 4.7 and 5.0 THz across the saddle)", "r²SCAN+rVV10": "5.4e-2, 3.5e1, 5.7e4, 3.5e6", "rev-vdW-DF2": "4.9e-3, 5.2e0, 1.5e4, 1.2e6", "PBEsol": "2.2e-4, 4.3e-1, 2.5e3, 3.0e5", "HSE06": "1.2e-1, 6.6e1, 8.9e4, 4.9e6", "fastest_over_slowest": "5.5e2, 1.5e2, 36, 16"}}, "routes_in_r²SCAN+rVV10": {"barrier for hopping, in the easiest direction": "Routes of this height span the whole plane. On the corrected potential one of them has 2 moves, of 1.9 and 1.9 Å, and advances by (1.6, 2.8) Å."}, "sites_and_saddles_in_r²SCAN+rVV10": {"lowest site": {"place": "the site above Mo", "nearest_neighbours_A": "2 S at 2.25, 1 S at 2.26, 1 Mo at 2.68", "height_over_the_clean_slab's_outermost_atom_A": 1.19, "most_displaced_atom_of_the_slab": "S, by 0.14 Å", "adatom's_Bader_charge_e": 0.43, "adatom's_Hirshfeld_moment_muB": 1.32, "cell's_moment_muB": 2.0, "highest_filled_and_lowest_empty_level_at_the_sampled_k_points_from_the_vacuum_eV": {"r²SCAN+rVV10": [-5.07, -4.45], "HSE06+D3(BJ)": [-5.26, -4.06]}, "atoms_around_the_adatom_A": "Ru 0.00 0.00 0.00; S 0.00 -1.97 -1.10; S -1.70 0.98 -1.10; S 1.70 0.98 -1.10; Mo 0.00 0.00 -2.68; S -3.23 -1.87 -1.18; S 3.23 -1.87 -1.18; S 0.00 3.73 -1.18"}, "saddle of the hop": {"energy_over_the_lowest_site_eV": 0.83, "place": "0.4 Å from a hexagon's centre", "nearest_neighbours_A": "2 S at 2.19, 1 S at 2.57, 1 Mo at 3.06", "height_over_the_clean_slab's_outermost_atom_A": 1.24, "most_displaced_atom_of_the_slab": "S, by 0.16 Å", "adatom's_Bader_charge_e": 0.47, "adatom's_Hirshfeld_moment_muB": 1.64, "cell's_moment_muB": 2.0, "highest_filled_and_lowest_empty_level_at_the_sampled_k_points_from_the_vacuum_eV": {"r²SCAN+rVV10": [-5.11, -4.3], "HSE06+D3(BJ)": [-5.29, -4.02]}, "adatom's_rough_share_of_the_motion_along_the_path": 0.84, "atoms_around_the_adatom_A": "Ru 0.00 0.00 0.00; S 1.77 -0.46 -1.21; S -1.77 -0.46 -1.21; S 0.00 2.30 -1.16; Mo 0.00 -1.38 -2.73; S 0.00 -3.27 -1.22; Mo 1.65 1.38 -2.76; Mo -1.65 1.38 -2.76; S 3.25 2.32 -1.24; S -3.25 2.32 -1.24"}, "other site 1": {"energy_over_the_lowest_site_eV": 0.467, "place": "a hexagon's centre", "nearest_neighbours_A": "3 S at 2.20, 3 Mo at 3.01", "height_over_the_clean_slab's_outermost_atom_A": 0.91, "most_displaced_atom_of_the_slab": "S, by 0.23 Å", "adatom's_Bader_charge_e": 0.46, "adatom's_Hirshfeld_moment_muB": 1.47, "cell's_moment_muB": 2.0, "highest_filled_and_lowest_empty_level_at_the_sampled_k_points_from_the_vacuum_eV": {"r²SCAN+rVV10": [-5.4, -4.58]}, "atoms_around_the_adatom_A": "Ru 0.00 0.00 0.00; S -1.78 -1.03 -0.79; S 0.00 2.06 -0.79; S 1.78 -1.03 -0.79; Mo -1.61 0.93 -2.36; Mo 0.00 -1.86 -2.36; Mo 1.61 0.93 -2.36; S -3.25 1.88 -0.89; S 0.00 -3.75 -0.89; S 3.25 1.88 -0.89"}}, "clean_surface": {"band_edges_on_a_Γ_centred_3x3_mesh_from_the_vacuum_eV": {"r²SCAN+rVV10": [-6.05, -4.64], "HSE06+D3(BJ)": [-6.31, -4.5]}, "the_same_at_the_k_points_of_the_adatom's_runs,_which_can_miss_the_edges": {"r²SCAN+rVV10": [-6.05, -4.45], "HSE06+D3(BJ)": [-6.31, -4.27]}}, "free_atom": {"moment_muB": {"r²SCAN+rVV10": 4.0, "rev-vdW-DF2": 4.0, "PBEsol": 4.0, "HSE06+D3(BJ)": 4.0}}, "run_times": ["r²SCAN+rVV10 scan of a sheet's lattice constant in the DFT code (3 atoms): 13 s on 8 vCPUs (AMD EPYC).", "r²SCAN+rVV10 relaxation of a clean slab (48 atoms): 180 s on 16 vCPUs (AMD EPYC).", "search for sites and paths on the learned potential PET-MAD-S v1.6.0 (49 atoms): 120 s on 8 vCPUs (AMD EPYC).", "r²SCAN+rVV10 single points that steer the search in the DFT code, 3 runs (49 atoms): 105 to 200 s each on 16 vCPUs (Intel Xeon, Intel Xeon 6975P-C).", "search for sites and paths on the learned potential PET-MAD-S v1.6.0, corrected to the DFT points so far, 3 runs (49 atoms): 74 to 226 s each on 8 vCPUs (Intel Xeon).", "r²SCAN+rVV10 points that settle a minimum, and its search for lower states, in the DFT code, 2 runs (49 atoms): 220 to 230 s each on 16 vCPUs (AMD EPYC, Intel Xeon 6975P-C).", "r²SCAN+rVV10 points that settle a saddle, and its search for lower states, in the DFT code (49 atoms): 1,035 s on 16 vCPUs (Intel Xeon).", "r²SCAN+rVV10 single point of a clean slab, with the search for lower states, in the DFT code (48 atoms): 331 s on 16 vCPUs (AMD EPYC 9755).", "r²SCAN+rVV10 states of a free atom in the DFT code (1 atoms): 40 s on 8 vCPUs (AMD EPYC).", "r²SCAN+rVV10 single point of a clean slab, for its band edges, in the DFT code (48 atoms): 10 s on 32 vCPUs (AMD EPYC).", "r²SCAN+rVV10 single points for the adatom's vibrations in the DFT code, 2 runs (49 atoms): 319 to 505 s each on 16 vCPUs (Intel Xeon).", "rev-vdW-DF2 scan of a sheet's lattice constant in the DFT code (3 atoms): 16 s on 8 vCPUs (AMD EPYC).", "rev-vdW-DF2 relaxation of a clean slab, 2 runs (48 atoms): 27 to 107 s each on 16 vCPUs (AMD EPYC 9755, Intel Xeon Platinum 8488C).", "rev-vdW-DF2 single point of a clean slab, with the search for lower states, in the DFT code (48 atoms): 84 s on 16 vCPUs (Intel Xeon).", "rev-vdW-DF2 states of a free atom in the DFT code (1 atoms): 24 s on 8 vCPUs (AMD EPYC).", "rev-vdW-DF2 points that settle a minimum, and its search for lower states, in the DFT code (49 atoms): 135 s on 16 vCPUs (Intel Xeon).", "rev-vdW-DF2 points that settle a saddle, and its search for lower states, in the DFT code (49 atoms): 451 s on 16 vCPUs (Intel Xeon).", "PBEsol scan of a sheet's lattice constant in the DFT code (3 atoms): 12 s on 8 vCPUs (AMD EPYC).", "PBEsol relaxation of a clean slab, 2 runs (48 atoms): 10 to 94 s each on 16 vCPUs (AMD EPYC 9755).", "PBEsol single point of a clean slab, with the search for lower states, in the DFT code (48 atoms): 43 s on 16 vCPUs (AMD EPYC 9755).", "PBEsol states of a free atom in the DFT code (1 atoms): 14 s on 8 vCPUs (AMD EPYC).", "PBEsol points that settle a minimum, and its search for lower states, in the DFT code (49 atoms): 82 s on 16 vCPUs (AMD EPYC).", "PBEsol points that settle a saddle, and its search for lower states, in the DFT code (49 atoms): 288 s on 16 vCPUs (AMD EPYC 9755).", "HSE06+D3(BJ) single point of a clean slab, with the search for lower states, in the DFT code (48 atoms): 24 s on one H100.", "HSE06+D3(BJ) states of a free atom in the DFT code (1 atoms): 29 s on 8 vCPUs (AMD EPYC).", "HSE06+D3(BJ) single point of a clean slab, for its band edges, in the DFT code (48 atoms): 8 s on one H100.", "HSE06+D3(BJ) single points, with the search for lower states, in the DFT code (49 atoms): 61 s on one H100."]}